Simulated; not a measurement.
{"material": "amorphous SiO₂/largely crystalline HfO₂ with an oxide layer of 75% V and 25% Mg", "family": "dipole layers between amorphous silica and largely crystalline hafnia", "design": {"dopant": "Mg", "codopant": "V", "share": 75}, "added_cations_1e14_per_cm2": {"Mg": 1.81, "V": 5.44}, "method": "Learned potentials made this structure. NEP89 quenched the two films, and PET-MAD relaxed them, and then, with every mass set to 25 u, melted the middle of the stack at 5000 K, held it at 3200 K for 4.5 ps, cooled it to 1400 K in 9 ps and then to 100 K, and relaxed it. r²SCAN at 500 eV (PAW, Γ point, dipole correction) then relaxed it for up to 12 steps, towards 0.12 eV/Å. Atoms tagged 0 stayed where the potentials put them, and those tagged 2 moved as one body. The undoped stacks' and crystalline oxides' values were calculated beforehand in the DFT code, with the same PAW files. A threshold shift is the vacuum step of a blank, which is the same stack with a layer of HfO₂, less this stack's.", "check_against_measurements": "This method missed its check: for six elements, differences between mean shifts were 0.32 V off, where 0.25 was allowed and predicting no change gives 0.44. That supports a large change's direction, and not its size. The other quantities are unchecked. No measured shift was compared for V.", "limits": "There is no silicon channel, gate metal or fixed charge, and the layer was put at the interface by hand. The potentials have no explicit long-range electrostatics. PET-MAD's energies favour large dipoles more than r²SCAN's do, so it probably exaggerates differences between layers. The slab's free faces can set its gap. The melt's height is fixed by an assumed volume for each oxide, which the added thickness mostly repeats.", "note": "This is one small glass. Its step scatters from glass to glass by 0.6 to 1.2 V, depending on the layer, so only the mean of many is a prediction. A state's shares are as the DFT code divides it among the atoms, and another division would give other shares.", "zero_of_the_shifts": "The blank only adds HfO₂ to HfO₂, which should shift nothing, yet its vacuum step lies 0.26 ± 0.05 V from that of the stack with no layer, for an unknown cause. So the zero of these shifts is unsure by about that much, and those from the blank were mostly more negative than the measured ones. This layer's mean shift is negative from the blank and positive from the stack with no layer, so the calculation doesn't show which way it moves a threshold.", "threshold_shift_of_all_cells_V": {"mean": -0.154, "standard_error": 0.07, "cells": 122, "mean_from_the_stack_with_no_layer": 0.121}, "r2SCAN": {"vacuum_step_hafnia_less_silica_eV": -0.845, "slab_gap_eV": 1.676, "highest_filled_state_shares": {"O": 0.96, "Si": 0.0, "Hf": 0.04, "V": 0.0, "Mg": 0.0}, "lowest_empty_state_shares": {"O": 0.26, "Si": 0.0, "Hf": 0.03, "V": 0.7, "Mg": 0.01}, "threshold_shift_V": -0.726, "largest_force_left_eV_per_angstrom": 0.158, "dopants": {"Mg": {"effective_coordination_number": 3.57, "oxygen_bond_angstrom": 1.962, "share_of_its_oxygens_on_Si": 0.75, "share_of_its_oxygens_on_Hf": 0.5}, "V": {"effective_coordination_number": 4.04, "oxygen_bond_angstrom": 1.727, "share_of_its_oxygens_on_Si": 0.12, "share_of_its_oxygens_on_Hf": 0.85}}, "Si_O_Si_bridges": 41, "oxygens_on_one_Si": 13, "O_O_bonds": 0}, "structure_from_the_learned_potentials": {"cell_angstrom": [10.5, 10.5, 29.0], "elements": "O Si Si O O Si Si O O Si O O O O O O Si Si O O O O O Si O O O O O Si O O Si Si Si O O O O O Si O Si O O Si O Si O O O O O O Si Si Si O Si O Si O O O O O Si Si Si O O O O O O O Hf O O Hf Hf O Hf O Hf O O Hf O O O Hf O O Hf O Hf O O Hf O O O O Hf O O O Hf Hf O O O Hf O Hf O Hf O O O Hf O Hf O Hf O O O Hf O O Hf O O Hf O Hf O O O Hf O O O O O V O O O O V V V O O O O Mg O Mg V O O O O O V", "tags": "0111011010010010000011001111000001011000110100110100011000110100110110001221211212112121121222211112112222122112222121112112211212111221221121221111111111111111111111111", "positions_angstrom": [[3.617, 1.126, 7.159], [2.872, 1.357, 11.179], [7.086, 1.79, 10.932], [7.605, 0.961, 9.676], [2.63, 7.328, 5.332], [6.827, 4.839, 10.719], [3.782, 3.498, 13.177], [6.095, 4.151, 5.57], [3.93, 0.528, 14.716], [1.507, 3.139, 5.955], [9.418, 0.23, 5.786], [2.264, 8.351, 9.889], [2.141, 4.634, 5.716], [0.182, 6.115, 5.778], [6.313, 3.249, 10.076], [10.441, 2.784, 5.623], [6.279, 2.517, 5.76], [1.749, 6.162, 6.108], [7.219, 9.412, 6.638], [8.988, 1.961, 7.709], [0.267, 1.294, 14.411], [10.192, 1.316, 9.981], [2.459, 2.173, 5.058], [8.832, 9.543, 6.739], [6.626, 4.646, 12.304], [4.716, 8.24, 10.896], [9.906, 6.917, 10.948], [1.451, 1.519, 11.98], [9.32, 8.074, 6.343], [2.61, 7.685, 8.428], [4.846, 8.746, 6.099], [6.202, 2.205, 7.359], [6.778, 5.261, 6.56], [1.171, 2.244, 13.413], [9.443, 6.507, 6.714], [3.338, 10.348, 11.419], [5.888, 9.348, 13.516], [1.699, 2.822, 7.55], [9.465, 6.393, 8.346], [7.808, 2.2, 5.308], [9.428, 7.278, 12.426], [5.943, 6.058, 10.225], [3.26, 8.761, 5.876], [0.326, 4.589, 9.96], [5.09, 1.649, 5.043], [9.194, 1.832, 6.084], [2.759, 1.613, 9.603], [3.18, 8.714, 11.249], [9.324, 9.931, 8.238], [8.332, 4.96, 10.269], [3.969, 6.852, 8.742], [2.619, 8.9, 7.354], [6.53, 4.688, 8.06], [0.101, 7.639, 13.525], [7.356, 5.191, 13.641], [3.077, 2.262, 8.186], [6.088, 8.315, 7.005], [6.265, 6.781, 6.515], [9.742, 5.711, 9.816], [3.715, 2.614, 11.767], [3.602, 1.123, 5.528], [5.115, 2.915, 13.879], [8.343, 5.433, 6.215], [1.749, 6.509, 7.716], [8.239, 2.429, 11.874], [10.134, 6.77, 16.087], [5.746, 3.326, 8.437], [9.111, 0.895, 8.946], [5.191, 7.368, 9.655], [5.972, 8.356, 8.638], [3.092, 10.142, 5.026], [4.138, 3.494, 8.286], [3.655, 0.724, 19.306], [0.231, 7.884, 21.951], [0.28, 9.635, 23.906], [8.254, 0.004, 17.044], [1.646, 9.634, 22.431], [2.455, 5.457, 17.779], [7.907, 0.462, 13.814], [6.895, 2.627, 22.449], [5.96, 7.773, 19.628], [5.483, 0.882, 21.961], [8.932, 2.27, 13.825], [4.172, 7.399, 19.082], [9.486, 4.378, 23.541], [3.842, 9.309, 16.934], [8.338, 9.631, 23.971], [5.454, 0.879, 19.9], [8.564, 6.118, 13.137], [8.006, 4.377, 22.163], [6.621, 2.557, 20.292], [6.894, 6.128, 22.449], [3.081, 9.632, 23.965], [8.34, 6.131, 23.971], [1.645, 2.633, 22.428], [1.45, 8.089, 17.972], [6.286, 4.231, 19.292], [7.74, 8.378, 15.127], [2.748, 8.026, 12.59], [6.898, 9.629, 22.445], [6.431, 9.64, 20.194], [10.362, 1.02, 18.389], [5.524, 2.627, 23.922], [5.479, 4.376, 21.963], [1.644, 6.134, 22.431], [2.761, 7.884, 22.147], [8.42, 8.569, 12.363], [8.009, 7.879, 22.158], [9.485, 7.88, 23.541], [2.518, 4.386, 19.724], [6.767, 6.006, 20.15], [5.48, 7.872, 21.962], [8.339, 2.627, 23.974], [9.487, 0.88, 23.54], [5.525, 6.125, 23.922], [3.148, 7.383, 17.384], [0.229, 4.382, 21.95], [1.667, 0.965, 19.238], [2.093, 6.874, 15.395], [9.31, 7.941, 18.9], [0.282, 2.633, 23.907], [10.323, 0.627, 16.502], [6.329, 5.856, 14.666], [4.228, 4.381, 23.543], [5.524, 9.629, 23.912], [0.595, 7.901, 19.745], [1.603, 6.152, 20.27], [2.763, 0.881, 22.145], [1.392, 9.679, 20.232], [4.228, 7.88, 23.543], [4.602, 7.112, 15.845], [7.565, 3.378, 17.743], [8.674, 8.023, 17.031], [2.759, 4.386, 22.147], [0.281, 6.131, 23.908], [5.616, 1.029, 13.792], [0.234, 0.887, 21.949], [4.229, 0.88, 23.542], [5.978, 1.095, 11.81], [1.739, 2.66, 20.35], [8.012, 0.879, 22.154], [8.936, 4.316, 16.542], [3.082, 2.632, 23.958], [3.082, 6.134, 23.962], [6.537, 1.575, 15.554], [5.574, 5.247, 17.442], [2.476, 2.897, 14.04], [0.657, 7.78, 15.166], [3.696, 5.054, 13.072], [10.463, 3.246, 12.93], [6.597, 7.81, 17.65], [0.429, 4.055, 15.723], [6.072, 6.421, 16.397], [1.202, 4.341, 17.193], [2.953, 10.258, 15.891], [7.949, 6.038, 16.681], [10.152, 9.168, 16.066], [8.113, 4.012, 14.514], [9.037, 2.215, 16.025], [3.432, 6.753, 13.808], [4.369, 3.996, 19.448], [10.392, 2.96, 10.864], [7.365, 1.499, 16.984], [10.279, 4.648, 18.083], [1.881, 0.683, 16.954], [1.895, 3.036, 17.989], [6.105, 1.203, 18.04], [1.864, 9.325, 15.033], [7.517, 9.243, 13.717]]}, "structure_after_r2SCAN": {"cell_angstrom": [10.5, 10.5, 29.0], "elements": "O Si Si O O Si Si O O Si O O O O O O Si Si O O O O O Si O O O O O Si O O Si Si Si O O O O O Si O Si O O Si O Si O O O O O O Si Si Si O Si O Si O O O O O Si Si Si O O O O O O O Hf O O Hf Hf O Hf O Hf O O Hf O O O Hf O O Hf O Hf O O Hf O O O O Hf O O O Hf Hf O O O Hf O Hf O Hf O O O Hf O Hf O Hf O O O Hf O O Hf O O Hf O Hf O O O Hf O O O O O V O O O O V V V O O O O Mg O Mg V O O O O O V", "tags": "0111011010010010000011001111000001011000110100110100011000110100110110001221211212112121121222211112112222122112222121112112211212111221221121221111111111111111111111111", "positions_angstrom": [[3.617, 1.126, 7.159], [2.755, 1.351, 11.222], [7.055, 1.75, 10.856], [7.584, 0.92, 9.612], [2.63, 7.328, 5.332], [6.792, 4.812, 10.661], [3.627, 3.616, 13.271], [6.095, 4.151, 5.57], [3.372, 0.654, 14.55], [1.507, 3.139, 5.955], [9.418, 0.23, 5.786], [2.221, 8.362, 9.863], [2.141, 4.634, 5.716], [0.182, 6.115, 5.778], [6.278, 3.216, 10.034], [10.441, 2.784, 5.623], [6.279, 2.517, 5.76], [1.749, 6.162, 6.108], [7.219, 9.412, 6.638], [8.988, 1.961, 7.709], [0.178, 1.391, 14.444], [10.182, 1.327, 9.978], [2.459, 2.173, 5.058], [8.832, 9.543, 6.739], [6.467, 4.513, 12.201], [4.651, 8.263, 10.886], [9.702, 6.924, 10.886], [1.367, 1.649, 12.002], [9.32, 8.074, 6.343], [2.61, 7.685, 8.428], [4.846, 8.746, 6.099], [6.202, 2.205, 7.359], [6.778, 5.261, 6.56], [1.003, 2.376, 13.432], [9.443, 6.507, 6.714], [3.224, 10.345, 11.458], [5.652, 9.633, 13.506], [1.699, 2.822, 7.55], [9.465, 6.393, 8.346], [7.808, 2.2, 5.308], [9.073, 7.241, 12.314], [5.976, 6.099, 10.218], [3.26, 8.761, 5.876], [0.317, 4.612, 9.997], [5.09, 1.649, 5.043], [9.194, 1.832, 6.084], [2.81, 1.713, 9.669], [3.101, 8.701, 11.234], [9.324, 9.931, 8.238], [8.306, 4.849, 10.215], [3.969, 6.852, 8.742], [2.619, 8.9, 7.354], [6.53, 4.688, 8.06], [-0.28, 7.77, 13.354], [7.15, 5.09, 13.55], [3.077, 2.262, 8.186], [6.088, 8.315, 7.005], [6.265, 6.781, 6.515], [9.696, 5.689, 9.801], [3.741, 2.365, 12.08], [3.602, 1.123, 5.528], [4.881, 3.064, 14.114], [8.343, 5.433, 6.215], [1.749, 6.509, 7.716], [8.19, 2.393, 11.783], [9.758, 6.696, 15.84], [5.746, 3.326, 8.437], [9.113, 0.888, 8.936], [5.18, 7.39, 9.661], [5.972, 8.356, 8.638], [3.092, 10.142, 5.026], [4.138, 3.494, 8.286], [3.28, 0.414, 19.098], [-0.17, 7.592, 21.646], [-0.121, 9.343, 23.601], [7.831, -0.19, 16.884], [1.245, 9.341, 22.126], [2.108, 5.3, 17.472], [8.279, 0.188, 13.684], [6.494, 2.334, 22.144], [5.562, 7.512, 19.405], [5.082, 0.589, 21.656], [8.766, 2.161, 13.756], [3.774, 7.219, 18.847], [9.085, 4.085, 23.236], [3.514, 9.128, 16.574], [7.938, 9.339, 23.666], [5.106, 0.589, 19.568], [8.401, 5.964, 13.038], [7.605, 4.084, 21.858], [6.209, 2.264, 19.995], [6.494, 5.835, 22.144], [2.68, 9.339, 23.66], [7.939, 5.838, 23.666], [1.244, 2.34, 22.123], [1.072, 7.906, 17.738], [5.818, 3.972, 19.074], [7.442, 8.286, 14.91], [2.624, 8.025, 12.553], [6.497, 9.336, 22.14], [6.088, 9.373, 19.902], [9.967, 0.755, 18.269], [5.124, 2.334, 23.616], [5.078, 4.084, 21.658], [1.244, 5.841, 22.126], [2.36, 7.591, 21.842], [7.882, 8.359, 12.172], [7.608, 7.586, 21.852], [9.084, 7.587, 23.236], [2.061, 4.115, 19.393], [6.362, 5.741, 19.889], [5.079, 7.58, 21.657], [7.938, 2.334, 23.669], [9.086, 0.588, 23.235], [5.124, 5.833, 23.617], [2.775, 7.236, 17.143], [-0.172, 4.09, 21.644], [1.278, 0.616, 19.09], [1.725, 6.819, 15.166], [8.884, 7.696, 18.682], [-0.119, 2.34, 23.602], [9.993, 0.494, 16.381], [6.084, 5.833, 14.468], [3.827, 4.088, 23.238], [5.123, 9.337, 23.607], [0.173, 7.595, 19.477], [1.198, 5.874, 19.974], [2.362, 0.589, 21.84], [1.01, 9.338, 19.998], [3.827, 7.587, 23.238], [4.213, 6.865, 15.602], [7.081, 3.129, 17.54], [8.289, 7.886, 16.816], [2.358, 4.093, 21.842], [-0.12, 5.838, 23.602], [5.004, 1.14, 13.517], [-0.167, 0.594, 21.644], [3.828, 0.587, 23.236], [5.944, 1.081, 11.726], [1.363, 2.379, 20.042], [7.611, 0.587, 21.849], [8.473, 4.126, 16.456], [2.681, 2.34, 23.653], [2.681, 5.842, 23.657], [6.342, 1.268, 15.095], [5.239, 5.069, 17.233], [2.227, 3.186, 14.049], [0.289, 7.737, 14.994], [3.566, 5.101, 12.823], [10.256, 3.263, 12.881], [6.189, 7.653, 17.402], [-0.107, 3.982, 15.474], [5.717, 6.275, 16.213], [0.766, 4.296, 16.882], [2.559, 10.176, 15.699], [7.599, 5.889, 16.496], [9.807, 9.054, 15.976], [7.8, 3.866, 14.42], [8.672, 2.036, 15.934], [3.232, 6.72, 13.745], [3.908, 3.723, 19.135], [10.221, 3.002, 10.858], [6.944, 1.261, 16.673], [9.888, 4.621, 17.863], [1.536, 0.467, 16.899], [1.362, 2.932, 17.635], [5.588, 0.995, 17.627], [1.445, 9.306, 14.83], [7.283, 9.27, 13.572]]}, "run_times": ["melt and quench of 2 cells with the learned potential PET-MAD, 64 runs (169 atoms): 4,422 to 5,879 s each on 4 vCPUs (AMD EPYC).", "r²SCAN relaxation, 128 runs (169 atoms): 109 to 1,428 s each on 16 vCPUs (AMD EPYC, Intel Xeon).", "HSE06 single point, 4 runs (169 atoms): 686 to 1,022 s each on 16 vCPUs (AMD EPYC)."]}